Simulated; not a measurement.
{"formula": "TlAcUO6", "space_group": "P-31c", "property": "effective masses", "method": {"name": "r²SCAN without spin–orbit coupling or phonons, as the bare bands' conductivity masses, averaged over each edge's carriers at 300 K", "program": "The DFT code and BoltzTraP2 26.3.1"}, "notes": ["A carrier's mass is the harmonic mean over directions.", "The distance to the next band is the least at one k-point, among the states within 0.1 eV of the edge.", "Values are capped at 50 mₑ. A heavier mass is only rough, and the interpolation's noise can make it far too light.", "In reality an actinide's 5f bands are much changed by spin–orbit coupling and by correlation, which are left out, so the figures for any edge that is made of them are only a rough guide.", "The remaining notes are on the crystal's structure and ground state.", "Where empty 5f levels set the gap, that in r²SCAN can be far narrower than a hybrid functional's, and we haven't tested it against measurement.", "With spin–orbit coupling a gap in r²SCAN is usually too narrow, so it needn't be nearer the real one than the gap without."], "caution": "Some of these results are doubtful; see the notes after them.", "values": {"electron_mass_mₑ": "over 50", "electron_masses_by_direction_mₑ": {"in the ab plane": "over 50", "along c": "over 50"}, "electron_density_of_states_mass_mₑ": "over 50", "conduction_bottom_at": "Γ", "distance_to_the_next_conduction_band_eV": 0.0, "hole_mass_mₑ": 3.7, "hole_masses_by_direction_mₑ": {"in the ab plane": 4.5, "along c": 2.8}, "hole_density_of_states_mass_mₑ": 7.0, "effective_density_of_valence_states_at_300_K_per_cm3": 4.6e+20, "valence_top_at": "Γ", "distance_to_the_next_valence_band_eV": 0.0}, "structure": {"cell": {"a": 5.692, "c": 10.792}, "sites": [["Tl", "2c", "1/3", "2/3", 0.25], ["Ac", "2b", 0, 0, 0], ["U", "2d", "2/3", "1/3", 0.25], ["O", "12i", 0.024, 0.3686, 0.6404]], "relaxed_in": "r²SCAN", "starting_structure": "a calculated one from the Alexandria database"}, "ground_state": {"method": "r²SCAN", "program": "dft", "energy_above_hull_meV_per_atom": 54, "magnetic_order": "none"}, "notes_on_the_results": {"notes": ["Electrons, whose edge lies at Γ: 3000 mₑ in the ab plane and 1100 along c, with a harmonic mean of 1900. Their density-of-states mass, with all bands and valleys, is 53 mₑ. At the edge's own wavevector, the next band lies 0.01 eV higher. Among the states within 0.1 eV of the edge, that vertical distance falls to zero.", "HSE06 puts the valence top at M, so the holes' masses may differ from these."], "on_the_method": {"known_error": "We have no test on bands as narrow as its electrons' and holes', whose masses depend strongly on the functional, and whose real carriers often hop as small polarons."}}, "run_times": {"this_property": ["r²SCAN single point with band energies, 5 runs (18 atoms, 48 k-points): from 8 s (bands at 60 k-points) to 72 s (bands at 320 k-points) on 16 vCPUs, summing to 2.8 min.", "r²SCAN single point with band energies (18 atoms, 48 k-points, bands at 1 k-point): 16 s on 4 vCPUs (Intel Xeon).", "BoltzTraP2, band interpolation and Boltzmann transport (18 atoms, 11 bands, 266 irreducible k-points): 5 s on 4 vCPUs (Intel Xeon).", "Together these used 46 vCPU-minutes."]}}